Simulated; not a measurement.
{"formula": "Rb2PbGeCl6", "space_group": "P1", "property": "band gap", "method": {"name": "HSE06, without phonons or spin–orbit coupling, but for the values that name the coupling", "program": "dft", "known_error": "In our tests on 56 compounds of Tl, Pb or Bi, HSE06 without spin–orbit coupling missed the measured gap by 0.5 eV on average, and was usually too wide."}, "notes": ["The change that spin–orbit coupling makes to the gap is from HSE06 made self-consistent with it.", "If this is a halide perovskite, its gap with the coupling is far too narrow: in our tests by 0.5 eV with germanium, and in static cubic cells by 1.1 to 2.1 with tin and 1.5 with lead."], "structure": {"cell": {"a": 7.392, "b": 7.544, "c": 7.62, "alpha": 59.76, "beta": 61.36, "gamma": 61.3}, "sites": [["Rb", "1a", 0, 0, 0], ["Rb", "1a", 0.4929, 0.5271, 0.4709], ["Pb", "1a", 0.7451, 0.7651, 0.7344], ["Ge", "1a", 0.246, 0.2695, 0.2321], ["Cl", "1a", 0.0158, 0.5303, 0.4402], ["Cl", "1a", 0.0902, 0.5456, 0.9265], ["Cl", "1a", 0.4113, 0.963, 0.5599], ["Cl", "1a", 0.4944, 0.9865, 0.0197], ["Cl", "1a", 0.562, 0.4253, 0.0526], ["Cl", "1a", 0.9244, 0.0992, 0.4225]], "relaxed_in": "r²SCAN+rVV10", "starting_structure": "a calculated one from the Alexandria database"}, "values": {"band_gap_eV": 2.37, "gap_type": "direct", "valence_top_at": "Γ", "conduction_bottom_at": "Γ", "least_direct_gap_eV": 2.37, "band_gap_with_spin_orbit_eV": 1.77, "least_direct_gap_with_spin_orbit_eV": 1.77}, "ground_state": {"method": "r²SCAN+rVV10", "program": "dft", "energy_above_hull_meV_per_atom": 50, "band_gap_eV": 1.95, "band_gap_with_spin_orbit_eV": 1.37, "magnetic_order": "none"}, "run_times": {"this_property": ["HSE06 single point with band energies, 2 runs (10 atoms, 3×3×3 k-mesh): 20 s (bands at 2 k-points) and 20 s (bands at 1 k-point) on 16 vCPUs (Intel Xeon).", "HSE06+SOC single point with band energies (10 atoms, 3×3×3 k-mesh, bands at 1 k-point): 2.2 min on 16 vCPUs (Intel Xeon).", "Together these used 46 vCPU-minutes."]}}